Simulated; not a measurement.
{"formula": "LaRuGe3", "space_group": "I4mm", "property": "shifts of the vibrations at Γ with pressure", "method": {"name": "harmonic modes at Γ, from force constants by perturbation theory in r²SCAN, in cells with 2% less and more volume, with the shape and atoms relaxed", "program": "The DFT code, with our own scripts for the modes and their slopes", "known_error": "In our only test on a metal, Sb, the slope was nearly twice the measured one, while in 14 insulators without moments, half of 62 measured slopes, all under 10 cm⁻¹ per GPa, were met within 0.4."}, "notes": ["A Grüneisen parameter is −d ln ν/d ln V, and a slope is that times the frequency over the bulk modulus, both at zero pressure and 0 K.", "In our tests, two codes' Grüneisen parameters differed by up to 0.15 for lines above 170 cm⁻¹, and mostly by up to 0.4 for those from 90 to 150, and none under 90 was compared. For a line near 90 cm⁻¹ that pressure softens fast, they were −5.9 and −4.4.", "In our tests on 20 non-magnetic metals in r²SCAN, 1.5 times the k-points along each axis changed the highest line's Grüneisen parameter by 3% or less in 18, and by 10 and 14% in the other two.", "The k-points can move a metal's low modes far: in our tests a denser mesh raised one by half in one metal, and made a large imaginary one real in another."], "caution": "Some of these results are doubtful; see the notes after them.", "structure": {"cell": {"a": 4.432, "c": 10.152}, "sites": [["La", "2a", 0, 0, 0], ["Ru", "2a", 0, 0, 0.3395], ["Ge", "2a", 0, 0, 0.5732], ["Ge", "4b", 0, 0.5, 0.2393]], "relaxed_in": "r²SCAN", "starting_structure": "a calculated one from the Materials Project"}, "values": {"highest_mode_slope_cm-1_per_GPa": 3.9, "highest_mode_gruneisen_parameter": 1.5, "least_gruneisen_parameter_of_modes_from_50_cm-1": 0.5, "modes": [{"frequency_cm-1": 100, "symmetry": "E", "allowed_in": "Raman and infrared", "gruneisen_parameter": 3.0, "slope_cm-1_per_GPa": 2.8, "kinetic_energy_and_motion": "Ge 52%, La 42%"}, {"frequency_cm-1": 118, "symmetry": "A1", "allowed_in": "Raman and infrared", "gruneisen_parameter": 1.9, "slope_cm-1_per_GPa": 2.2, "kinetic_energy_and_motion": "La 64%, Ge 21%"}, {"frequency_cm-1": 120, "symmetry": "E", "allowed_in": "Raman and infrared", "gruneisen_parameter": 0.5, "slope_cm-1_per_GPa": 0.6, "kinetic_energy_and_motion": "Ge 66%, Ru 32%"}, {"frequency_cm-1": 153, "symmetry": "B1", "allowed_in": "Raman", "gruneisen_parameter": 2.0, "slope_cm-1_per_GPa": 2.9, "kinetic_energy_and_motion": "Ge 100%"}, {"frequency_cm-1": 156, "symmetry": "E", "allowed_in": "Raman and infrared", "gruneisen_parameter": 1.7, "slope_cm-1_per_GPa": 2.6, "kinetic_energy_and_motion": "Ge 73%, La 27%"}, {"frequency_cm-1": 205, "symmetry": "A1", "allowed_in": "Raman and infrared", "gruneisen_parameter": 1.77, "slope_cm-1_per_GPa": 3.5, "kinetic_energy_and_motion": "Ge 89%"}, {"frequency_cm-1": 269, "symmetry": "A1", "allowed_in": "Raman and infrared", "gruneisen_parameter": 1.4, "slope_cm-1_per_GPa": 3.6, "kinetic_energy_and_motion": "Ru 58%, Ge 42%; stretches Ru–Ge"}, {"frequency_cm-1": 273, "symmetry": "E", "allowed_in": "Raman and infrared", "gruneisen_parameter": 1.5, "slope_cm-1_per_GPa": 3.9, "kinetic_energy_and_motion": "Ge 61%, Ru 39%; stretches Ru–Ge"}], "bulk_modulus_GPa": 104, "percent_change_of_axes_for_1_percent_of_volume": {"a": 0.32, "c": 0.35}}, "ground_state": {"method": "r²SCAN", "program": "dft", "energy_above_hull_meV_per_atom": 0, "magnetic_order": "none"}, "notes_on_the_results": {"notes": ["If it's really a metal, free electrons largely hide the infrared lines.", "A separate calculation of its harmonic spectrum, by frozen waves, found no imaginary mode at its own wavevectors.", "The remaining notes are on the crystal's structure and ground state.", "Learned potentials relaxed some other structures of this formula and put them higher, and DFT didn't calculate them, so one may still be lower."]}, "run_times": {"this_property": ["r²SCAN relaxation in a fixed cell, 5 runs (5 atoms, 864 k-points): from 15 s (2 steps) to 32 s (4 steps) on 4 vCPUs (AMD EPYC), summing to 2.0 min.", "r²SCAN DFPT Γ-point phonons with their ground state, 3 runs (5 atoms, 864 k-points): 4.6 to 5.3 min each on 16 vCPUs (AMD EPYC), summing to 15 min.", "Together these used 4.0 vCPU-hours."]}}